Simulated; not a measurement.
{"property": "adsorption energy", "adsorbate": "N2O", "adsorbate_name": "nitrous oxide", "adsorbate_formula": "N2O", "surface": "α-cristobalite SiO₂(101) with 4.9 single silanols per nm²", "series": ["Adsorption of oxidants on α-cristobalite SiO₂(101) with 4.9 single silanols per nm², changing the oxidant", "Adsorption of N2O on hydroxylated crystalline oxides, changing the oxide", "Adsorption of N2O on hydroxylated SiO₂, changing its form and face", "Adsorption of N2O on the metals, nitrides and oxides that meet in selective deposition, changing the surface", "Adsorption of N2O on α-cristobalite SiO₂(101), changing how the surface is ended"], "definition": "The energy of the slab with one adsorbate, less those of the relaxed clean slab and the free adsorbate, so that a negative one means binding. It has no zero-point, thermal or spin–orbit term.", "method": "Plane-wave PAW DFT, with a dipole correction and Gaussian smearing of 0.01 eV, extrapolated to none. r²SCAN+rVV10 relaxed the slabs at a cutoff of 570 eV with the Γ point. rev-vdW-DF2, RPBE-D3, HSE06-D3 and ωB97M-V are self-consistent single points on those structures, at 510 eV (570 for ωB97M-V). D3 is the dftd3 library's, with zero damping for RPBE and Becke–Johnson damping for HSE06. The free adsorbate is in a box, at Γ. The DFT code's cutoffs are the middle of a smooth edge, and its single points have its search for lower electronic states. The slab's runs have no spin, and that with the adsorbate was tested for a magnetic state.", "slab": "The slab was cut from the bulk crystal, with two sheets of tetrahedra. Its lowest layers are held at the bulk's places, and their cut bonds are capped with H. Its top was annealed with the learned potential PET-MAD-S 1.6, and r²SCAN+rVV10 then chose among several forms. Its cell has 64 O, 32 Si and 16 H, and one adsorbate on one side, which is 0.61 per nm².", "search": "The learned potential PET-MAD with D3 proposed poses from 80 starts and 24 further moves. DFT took a few steps in 10 trials, and went on to relax 4. The search was for the whole molecule, and didn't look for its reactions, whose products may lie much lower. Starts were put in contact, so a barrier may lie between the gas and a structure here.", "known_errors": "Against 14 measured energies of small molecules on hydroxylated silica, r²SCAN+rVV10 failed our check. It missed them by 0.51 eV on average (95% of their mean), mostly binding too strongly, and changes between like cases by 0.30 eV (326%). The other methods' errors in the energies were 83% in rev-vdW-DF2, 78% in RPBE-D3, 101% in HSE06-D3 and 93% in ωB97M-V. All but one of those cases set a powder against the best site of a small patch of glass, which has deep hollows and strained Si. They leave out additions across a Si–O bond, by a rule made after the first results. On quartz, the one crystal, r²SCAN+rVV10's error was 5%. In 76 adsorptions of molecules on silicon and, less often, its oxide and nitride, mostly weak ones, the mean differences from our values corrected to CCSD(T) were 8% (0.05 eV) for r²SCAN+rVV10, 10% for rev-vdW-DF2, 12% for ωB97M-V, 15% for RPBE-D3 and 17% for HSE06-D3. In 70 random cases, two searches that were at least as thorough as this one differed by over 0.05 eV in five (by up to 1.2 eV, or about 50%), and in a sixth only one of them found a minimum with the molecule whole. So a lower structure is missed in a few per cent or more. In 25 cases, 1.3 to 2 times the area moved the energy by 0.02 eV on average (1%), and 0.19 at most. In 27 cases on nine crystalline faces, a slab half as thick again moved it by 0.01 eV on average (1%) and 0.08 at most, but on rutile TiO₂(110) the thickness moved it by up to 0.3 eV (12%).", "adsorption_energy_eV": {"r²SCAN+rVV10": -0.28, "rev-vdW-DF2": -0.22, "RPBE-D3": -0.2, "HSE06-D3": -0.27, "ωB97M-V": -0.26}, "agreement": "The 5 functionals agree on the sign. They span 0.08 eV, or 29% of r²SCAN+rVV10's value.", "in_r²SCAN+rVV10": {"geometry": {"about": "A bond here is a distance within 0.4 Å of the sum of two covalent radii, or 0.3 Å with H.", "binding": "No atom of it is within bonding distance of the surface. It accepts 1 hydrogen bond.", "hydrogen_bonds_ang": [{"surface O–H···N": 2.28}], "height_of_its_lowest_N_over_the_outermost_O_ang": 0.95, "its_most_changed_bonds_free_and_adsorbed_ang": {"N–O": [[1.179, 1.176]], "N–N": [[1.126, 1.125]]}, "largest_move_in_the_slab_but_for_H_ang": {"O": 0.32}, "shortest_distance_to_its_periodic_images_ang": 11.29}, "parts_of_the_energy_eV": {"straining_the_slab": 0.06, "straining_the_adsorbate": 0.0, "joining_the_two_in_those_shapes": -0.34}, "rVV10's_term_within_the_whole_eV": -0.13, "bader_charges_e": {"net_on_the_adsorbate's_atoms": 0.0, "at_its_closest_bonds_before_and_after": {"surface H (which had bonds to 1 O)": [0.62, 0.62], "adsorbate N (which had bonds to 1 N)": [0.19, 0.17]}}, "dipole_of_the_free_adsorbate_debye": 0.12, "shift_of_the_vacuum_level_on_adsorption_eV": -0.18, "vibrations": {"about": "Harmonic and unscaled. The slab is fixed. Modes against the surface are rough, and those under 100 cm⁻¹ aren't listed.", "free_per_cm": [2343, 1338, 617, 616], "adsorbed_per_cm": [2360, 1353, 612, 606], "change_of_zero_point_energy_on_adsorption_eV": 0.02}, "other_relaxed_structures": [{"binding": "No atom of it is within bonding distance of the surface, and it has no ordinary hydrogen bond.", "energy_from_the_same_zero_eV": -0.26}], "structure": {"about": "In Å, from the slab's nearest atom, with z along the outward normal.", "cell_ang": [[12.857, 0.0, 0.0], [-2.052, 12.692, 0.0], [0.0, 0.0, 25.0]], "adsorbate": ["N -1.32 -1.77 0.57", "N -2.14 -2.51 0.78", "O -2.99 -3.29 1.01"], "nearest_atoms_of_the_slab": ["H 0.00 0.00 0.00", "H -5.05 -3.25 -0.14", "O -5.50 -2.45 -0.40", "O -1.69 -5.70 -0.41", "O 0.30 0.52 -0.76", "H -4.02 -5.90 -0.38", "O -2.67 -4.10 -2.18", "O -1.32 -0.67 -2.58", "O -0.09 -3.98 -1.74", "O -3.80 -0.80 -1.72", "Si 0.19 -0.23 -2.20", "O -4.92 -5.87 -0.73", "O 1.04 -1.60 -2.23", "Si -1.36 -4.98 -1.83", "Si -5.10 -1.76 -1.82"]}}, "orbital_levels_from_the_vacuum_eV": {"about": "A thin slab's edges differ from a thick crystal's, and may be those of either face. An empty level within 1.2 eV of the vacuum is left out.", "r²SCAN+rVV10": {"clean_slab_over_the_whole_zone": {"highest_filled": -8.31, "lowest_empty": -1.59}, "free_adsorbate": {"highest_filled": -8.64, "lowest_empty": -1.22}, "with_the_adsorbate_on_the_mesh": {"highest_filled": -8.0, "lowest_empty": -1.82, "shares_of_those_on_the_adsorbate": [0.0, 0.92]}}, "HSE06": {"clean_slab_over_the_whole_zone": {"highest_filled": -9.17, "lowest_empty": -1.4}, "free_adsorbate": {"highest_filled": -9.42}, "with_the_adsorbate_on_the_mesh": {"highest_filled": -8.92, "lowest_empty": -1.33, "shares_of_those_on_the_adsorbate": [0.0, 0.89]}}}, "runs_below": "They are those on the slab with its adsorbate, and any that ran out of memory. The references' had like inputs, and are left out with their warnings. The first steps were stopped after six on purpose, which the DFT code can call a failure.", "run_times": ["search for poses with the learned potential PET-MAD-S 1.6.0 and D3 (115 atoms): 1,533 s on 16 vCPUs (AMD EPYC).", "r²SCAN+rVV10 first steps from several poses in the DFT code, 3 runs (115 atoms): 138 to 333 s each on 8 vCPUs (AMD EPYC).", "r²SCAN+rVV10 relaxation, 4 runs (115 atoms): 34 to 202 s each on 8 vCPUs (AMD EPYC).", "r²SCAN+rVV10 forces at displaced structures, for vibrations, in the DFT code (115 atoms): 685 s on 8 vCPUs (AMD EPYC).", "r²SCAN+rVV10 single point, 4 runs (115 atoms): 132 to 498 s each on 8 vCPUs (AMD EPYC, Intel Xeon).", "rev-vdW-DF2 and RPBE single points (115 atoms): 32 s on 8 vCPUs (AMD EPYC).", "HSE06 single point (115 atoms): 18 s on one H200.", "ωB97M-V single point (115 atoms): 23 s on one H200."]}